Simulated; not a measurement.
{"formula": "AlAsS4", "space_group": "P222", "property": "spin–orbit splittings at the band edges", "method": {"name": "r²SCAN with spin–orbit coupling", "program": "dft", "known_error": "In our tests on 11 semiconductors with no atom heavier than tellurium, r²SCAN's split-off energies were typically 5% under the measured ones (in Carrier and Wei, arXiv:cond-mat/0403409), while its gaps are usually too narrow, and its spin splittings have had only one test against measurement (Sakano et al., arXiv:1205.3005)."}, "notes": ["The bands, and so the gap, were made self-consistent with spin–orbit coupling, with no atom moved.", "Coordinates of k are in the reciprocal axes of the conventional cell.", "The remaining notes are on the crystal's structure and ground state.", "The gap in r²SCAN+rVV10 is typically 20 to 30% too narrow, by our tests."], "caution": "The crystal's structure or ground state is in some doubt; see the notes after the results.", "values": {"r²SCAN_gap_without_the_coupling_eV": 2.14, "r²SCAN_gap_with_the_coupling_eV": 2.14, "valence_top_at": "zone-boundary point k = (0, 0.5, 0)", "conduction_bottom_at": "Γ", "valence_spin_splitting_meV": 0, "valence_spin_splitting_coefficient_α_eV_Å": "under 0.05", "conduction_spin_splitting_meV": 0, "conduction_spin_splitting_coefficient_α_eV_Å": "under 0.05"}, "structure": {"cell": {"a": 5.842, "b": 5.842, "c": 9.008}, "sites": [["Al", "1a", 0, 0, 0], ["Al", "1g", 0, 0.5, 0.5], ["As", "1b", 0.5, 0, 0], ["As", "1d", 0, 0, 0.5], ["S", "4u", 0.211, 0.2409, 0.374], ["S", "4u", 0.2609, 0.2154, 0.8768]], "relaxed_in": "r²SCAN+rVV10", "starting_structure": "a calculated one from the Alexandria database"}, "ground_state": {"method": "r²SCAN+rVV10", "program": "dft", "energy_above_hull_meV_per_atom": 106, "magnetic_order": "none"}, "notes_on_the_results": {"notes": ["Without the coupling, neither edge is a threefold level that lies clear of the other bands, so no split-off energy is given.", "Spins at the valence edge: the band's two branches lie within 1 meV of each other. Near the zone-boundary point k = (0, 0.5, 0) they have no splitting that is linear in k, or one with a coefficient under 0.05 eV Å. The fit gives about 0.005, which is too small to be resolved here.", "Spins at the conduction edge: the band's two branches lie within 1 meV of each other. Near Γ they have no splitting that is linear in k, or one with a coefficient under 0.05 eV Å. The fit gives about 0.010, which is too small to be resolved here.", "The remaining notes are on the crystal's structure and ground state.", "The crystal's relaxation moved far from the starting structure.", "Another structure of this formula, one built by analogy with a form of AlPS₄, in space group P-42c, lies 19 meV per atom below the crystal."]}, "run_times": {"this_property": ["r²SCAN single point, 2 runs (12 atoms): 9 s (36 k-points) and 27 s (150 k-points) on 4 vCPUs.", "r²SCAN single point with band energies (12 atoms, 36 k-points, bands at 72 k-points): 9 s on 16 vCPUs (AMD EPYC).", "r²SCAN single point with band energies (12 atoms, 36 k-points, bands at 19 k-points): 14 s on 4 vCPUs (AMD EPYC).", "r²SCAN+SOC single point with band energies (12 atoms, 36 k-points, with a search for the band edges over many further k-points): 55 s on 16 vCPUs (AMD EPYC).", "Together these used 20 vCPU-minutes."]}}